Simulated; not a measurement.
{"formula": "Sr9In3N2", "space_group": "P-3m1", "property": "magnetic moments under pressure", "method": {"name": "r²SCAN, from cells of slightly less and more volume with the shape and atoms relaxed, at 0 K", "program": "dft", "known_error": "In our tests of r²SCAN on three strongly magnetic metals, the net moment's fall with pressure was within 12% of the measured one in two of them, but three times too small in YFe₂, and in 29 crystals whose d ln m/d ln V was 1 or more, another meta-GGA found no magnetic order in half, and typically differed by a factor of two in the rest."}, "notes": ["The remaining notes are on the crystal's structure and ground state.", "r²SCAN can give a metal moments that are too large, or that the real one lacks, and can choose the wrong order."], "caution": "The crystal's structure or ground state is in some doubt; see the notes after the results.", "structure": {"cell": {"a": 7.558, "c": 9.296}, "sites": [["Sr", "3e", 0.5, 0, 0], ["Sr", "6i", 0.176, 0.824, 0.3208], ["In", "1a", 0, 0, 0], ["In", "2d", "1/3", "2/3", 0.6634], ["N", "2d", "1/3", "2/3", 0.1703]], "relaxed_in": "r²SCAN", "starting_structure": "a guess, made by putting other elements into another crystal's structure, and relaxing or resizing it with learned potentials"}, "values": {"log_moment_slope_with_log_volume": 0.09, "hydrostatic_bulk_modulus_GPa": 29.3}, "ground_state": {"method": "r²SCAN", "program": "dft", "energy_above_hull_meV_per_atom": 0, "magnetic_order": "antiferromagnetic"}, "notes_on_the_results": {"notes": ["With 2% less and more volume (steps of 0.02 in ln V), and the shape and atoms relaxed, in the same magnetic order, the pressure changes by +0.61 and −0.56 GPa, which is a bulk modulus of 29.3 GPa. Each 1% of volume changes a by 0.33% and c by 0.34%.", "The integral of the spin density's size, which is 0.27 μB per atom, changes by −0.20% when squeezed and by +0.18% when stretched, so d ln m/d ln V is 0.09.", "The remaining notes are on the crystal's structure and ground state.", "In its magnetic order, a distortion strains the crystal by up to 2.6% and shifts atoms by up to 0.09 Å, which is averaged out in the structure that is given."]}, "run_times": {"this_property": ["r²SCAN relaxation in a fixed cell, 7 runs (28 atoms, 48 k-points, spin-polarised): from 30 s (1 step) to 79 s (4 steps) on 16 vCPUs (AMD EPYC), summing to 7.0 min."]}}